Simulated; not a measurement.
{"reaction": "GaH2 → GaH + H", "what": "Loss of H from gallium dihydride as a radical, in the gas", "about": "Each species is calculated as one uncharged molecule in vacuum, in its lowest form found, whatever its form in a real solid, liquid or vapour. Molecules are chosen to fill series, and some have never been made.", "series": ["Loss of H from MH2 as a radical, in the gas", "Loss of X from GaX2 as a radical, in the gas", "Loss of H from GaHₙ as a radical, in the gas"], "method": {"program": "The DFT code, in Gaussian basis sets, with all electrons and scalar relativity (X2C).", "structures": "Shapes, conformers and spins were searched with the learned potential OrbMol-v2. The lowest few of each spin were then relaxed in PBE0-D3(BJ), which also gave the harmonic vibrations. That used x2c-TZVPPall on C and H, and the energies' basis on other atoms.", "energies": "Single points on those structures, each with a search for lower electronic states, in x2c-TZVPPall (quadruple zeta from K on) with added diffuse functions, and with no counterpoise correction. Open shells are unrestricted, and so is a singlet where that lowers it. Each species has the spin that is lowest in ωB97M-V, which is the main method. ωB97M(2) is a double hybrid.", "CCSD(T)": "On restricted Hartree–Fock orbitals, in x2c-TZVPPall, plus MP2's change on going to x2c-QZVPPall with added diffuse functions. Hf to Hg instead have cc-pwCVTZ-PP and cc-pwCVQZ-PP, with core potentials. The valence is correlated, with any shells just under it, and the rest is frozen. It isn't extrapolated to a complete basis.", "thermal_terms": "An ideal gas at 1 bar, of rigid rotors with PBE0-D3(BJ)'s unscaled harmonic vibrations. The entropy of modes under about 100 cm⁻¹ is damped by Grimme's formula. Only one conformer counts, so entropies and free energies of floppy molecules are rough. All the methods share these terms, and the spin–orbit shift.", "charges_and_bond_orders": "Intrinsic charges and spin populations come from the DFT code's own form of intrinsic atomic orbitals, and bond orders are Wiberg–Mayer indices in similar orbitals.", "spin_orbit_coupling": "Only degenerate radicals' first-order lowering is counted, from their PBE0 orbitals, or for a free atom from the DFT code's built-in PBE atom."}, "check_against_measurements": "This reaction counts as unchecked, as the check had too few cases like it. On 36 measured main-group bond enthalpies (nearly all to H, halogens or alkyls, and none of them to Ga or In), ωB97M-V is off by a mean of 10 kJ/mol (3.1%), and passes the marks that were set beforehand.", "check_of_the_search": "Of 139 random reactions that were searched again, with 2.5 times the effort and other random starts, 0 of 263 species and 2 of 32 saddles came out over 4 kJ/mol lower. The largest fall in a barrier was 41 kJ/mol (13%). The reaction enthalpies moved by a mean of 0.1 kJ/mol (0.04%). That leaves out 1 whose repeat hadn't ended.", "products_less_reactants": {"enthalpy_at_298_K_kJ_per_mol": {"ωB97M-V": 164.1, "PBE0-D3(BJ)": 168.3, "r²SCAN-D4": 185.1, "ωB97M(2)": 166.7, "CCSD(T)": 158.3}, "agreement": "The 5 values agree on its sign. They span 27 kJ/mol, or 16% of ωB97M-V's.", "its_parts_kJ_per_mol": {"ωB97M-V electronic energy": 176.4, "spin–orbit shift": 0.0, "PBE0-D3(BJ) zero-point energy": -17.0, "heating to 298 K": 4.7}, "PBE0-D3(BJ)_entropy_at_298_K_J_per_mol_K": 90, "ωB97M-V_Gibbs_energy_at_1_bar_kJ_per_mol": {"298 K": 137, "500 K": 119, "700 K": 99}, "D3(BJ)_dispersion's_part_of_PBE0's_value_kJ_per_mol": 0.8}, "the_broken_bond_in_PBE0-D3(BJ)": {"ligand": "H", "distances_Å": {"Ga–H": 1.58}, "bond_order": 0.95, "relaxed_force_constant_N_per_m": 196, "ligand's_intrinsic_charge_e": -0.14, "ligand's_Bader_charge_e": -0.38, "electronic_energy_to_part_the_unrelaxed_fragments_kJ_per_mol": 184, "their_relaxation_afterwards_kJ_per_mol": {"the rest": -4, "the ligand": 0}}, "ceilings_on_the_rate": {"method": "A rough ceiling, as no path was searched: the equilibrium constant, times the rate at which the two products would rejoin if every collision of hard spheres 5 Å across did so, and at most kT/h. A barrier to rejoining, a change of spin or the need to line up makes the real rate lower, perhaps by powers of ten. It's the forward rate alone, in the high-pressure limit, so a small molecule at a reactor's pressure can be far slower, and a surface far faster. The rates aren't checked against measurements, and an error of 10 kJ/mol changes one 8-fold at 300 °C. The methods share their entropies, whose error can be tenfold too, and isn't in the spread.", "200 °C": {"log10_of_the_rate_per_s": {"ωB97M-V": -2.8, "PBE0-D3(BJ)": -3.3, "r²SCAN-D4": -5.1, "ωB97M(2)": -3.1, "CCSD(T)": -2.1}, "spread_across_methods_in_powers_of_ten": 3.0, "in_ωB97M-V": {"set_by": "the products' parting", "ΔH_kJ_per_mol": 166, "log10_of_the_prefactor_of_exp(−ΔH/RT)_per_s": 15.6}}, "300 °C": {"log10_of_the_rate_per_s": {"ωB97M-V": 0.4, "PBE0-D3(BJ)": 0.0, "r²SCAN-D4": -1.5, "ωB97M(2)": 0.1, "CCSD(T)": 0.9}, "spread_across_methods_in_powers_of_ten": 2.4, "in_ωB97M-V": {"set_by": "the products' parting", "ΔH_kJ_per_mol": 167, "log10_of_the_prefactor_of_exp(−ΔH/RT)_per_s": 15.6}}, "400 °C": {"log10_of_the_rate_per_s": {"ωB97M-V": 2.6, "PBE0-D3(BJ)": 2.3, "r²SCAN-D4": 1.0, "ωB97M(2)": 2.4, "CCSD(T)": 3.1}, "spread_across_methods_in_powers_of_ten": 2.1, "in_ωB97M-V": {"set_by": "the products' parting", "ΔH_kJ_per_mol": 168, "log10_of_the_prefactor_of_exp(−ΔH/RT)_per_s": 15.7}}}, "species": [{"species": "GaH2", "name": "gallium dihydride", "formula": "H2Ga", "spin": "doublet", "⟨S²⟩_in_ωB97M-V": 0.752, "starts_relaxed": {"by the learned potential": 8, "by DFT, until clearly higher": 3}, "in_PBE0-D3(BJ)": {"bonds_to_the_centre": [{"ligand": "H", "count": 2, "distances_Å": {"Ga–H": 1.58}, "bond_order": 0.95, "relaxed_force_constant_N_per_m": 196, "ligand's_intrinsic_charge_e": -0.14}], "angles_degrees": {"H–Ga–H": [121]}, "centre's_charge_e": {"intrinsic": 0.29, "Bader": 0.75}, "centre's_intrinsic_spin_population": 0.84, "dipole_moment_D": 0.19, "highest_filled_level_eV": -5.59, "orbital_gap_eV": 3.2, "zero_point_energy_kJ_per_mol": 26.4, "entropy_at_298_K_J_per_mol_K": 225, "strongest_harmonic_infrared_bands_[cm⁻¹,km/mol]": [[737, 116], [1803, 93], [1872, 370]], "atoms_Å": "Ga 0.000 0.000 0.000; H -1.482 -0.367 0.408; H 0.833 -0.936 -0.963"}}, {"species": "GaH", "name": "gallium monohydride", "formula": "HGa", "spin": "singlet", "spins_tried": ["singlet", "triplet"], "starts_relaxed": {"by the learned potential": 14, "by DFT, until clearly higher": 2}, "in_PBE0-D3(BJ)": {"bonds_to_the_centre": [{"ligand": "H", "count": 1, "distances_Å": {"Ga–H": 1.674}, "bond_order": 0.96, "relaxed_force_constant_N_per_m": 145, "ligand's_intrinsic_charge_e": -0.2}], "centre's_charge_e": {"intrinsic": 0.2, "Bader": 0.51}, "dipole_moment_D": 0.47, "highest_filled_level_eV": -5.97, "orbital_gap_eV": 4.27, "zero_point_energy_kJ_per_mol": 9.4, "entropy_at_298_K_J_per_mol_K": 200, "strongest_harmonic_infrared_bands_[cm⁻¹,km/mol]": [[1572, 852]], "atoms_Å": "Ga 0.000 0.000 0.000; H -1.279 0.527 0.943"}}, {"species": "H", "name": "hydrogen atom", "formula": "H", "smiles": "[H]", "spin": "doublet", "⟨S²⟩_in_ωB97M-V": 0.75}], "run_times": ["search over shapes, conformers and spins, with the learned potential OrbMol-v2, 2 runs (2 to 3 atoms): 13 to 20 s each on 4 vCPUs (AMD EPYC).", "PBE0-D3(BJ) relaxations and vibrations, in the DFT code, 3 runs (1 to 3 atoms): 4 to 53 s each on 4 vCPUs (AMD EPYC, Intel Xeon).", "single points in four functionals, with PBE0's charges and bond orders, in the DFT code, 3 runs (1 to 3 atoms): 7 to 22 s each on 4 vCPUs (AMD EPYC, Intel Xeon).", "CCSD(T) in a triple-zeta basis, and MP2 in a quadruple-zeta one, in the DFT code, 3 runs (1 to 3 atoms): 2 to 11 s each on 4 vCPUs (AMD EPYC).", "PBE0-D3(BJ) single points of the two unrelaxed fragments, in the DFT code (2 atoms): 10 s on 4 vCPUs (AMD EPYC)."]}